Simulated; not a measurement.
{"material": "amorphous Ta₅₀Y₅₀", "nominal_atomic_percent": {"Ta": 50.0, "Y": 50.0}, "how_its_cells_were_made": "The learned potential PET-MAD-S 1.6 cooled 6 melts of about 100 atoms (starting temperature 2200 to 2400 K) at 17 to 19 K/ps, with its pressure corrected to DFT's, to 45% of their starting temperature, and then to 300 K in a few ps. VASP, in r²SCAN at one k-point, without spin, then relaxed each glass's atoms and volume at 0 K. So fast a quench leaves more disorder than a real glass has, and the composition may really crystallise or unmix.", "cell": "Number 3 of 6. One cell's values scatter about the glass's.", "atoms_in_the_cell": {"Ta": 50, "Y": 50}, "structure": {"method": "A learned potential's quench, relaxed in r²SCAN by VASP.", "cubic_cell_side_angstrom": 13.609, "positions_angstrom": {"Ta": [[6.52, 4.18, 5.09], [7.34, 5.34, 2.83], [10.24, 10.81, 12.28], [4.7, 1.03, 1.12], [12.89, 9.99, 12.79], [7.78, 3.3, 0.53], [13.49, 4.44, 5.31], [8.02, 9.31, 8.1], [0.84, 1.68, 6.38], [1.67, 6.6, 5.85], [0.48, 12.73, 5.29], [11.81, 3.86, 2.93], [2.82, 10.96, 4.91], [2.83, 10.73, 2.03], [3.59, 8.34, 1.25], [3.76, 8.43, 6.22], [11.01, 10.47, 4.1], [1.98, 4.45, 7.48], [2.54, 1.26, 12.7], [7.32, 5.12, 7.37], [9.08, 10.7, 6.05], [12.55, 12.17, 11.22], [9.68, 4.98, 1.6], [7.62, 10.14, 3.62], [4.57, 5.86, 7.11], [9.91, 13.07, 10.98], [11.95, 4.03, 0.13], [8.86, 6.76, 8.8], [0.44, 2.24, 3.71], [1.76, 12.51, 11.19], [10.13, 1.94, 1.5], [13.27, 3.24, 8.02], [2.53, 2.64, 1.63], [13.32, 2.03, 1.19], [8.24, 2.55, 6.52], [6.51, 7.99, 2.28], [0.27, 10.71, 3.54], [1.22, 3.69, 13.08], [2.12, 9.98, 12.74], [11.34, 13.16, 13.58], [0.69, 9.08, 1.4], [4.75, 9.39, 3.7], [5.74, 7.99, 8.52], [7.84, 8.09, 10.73], [11.57, 12.06, 6.16], [2.02, 8.37, 3.77], [11.64, 10.55, 1.41], [8.61, 2.82, 3.63], [7.36, 1.09, 1.93], [5.62, 3.24, 2.43]], "Y": [[9.5, 7.9, 3.18], [8.93, 13.31, 4.59], [2.6, 0.11, 3.38], [5.93, 10.98, 6.32], [6.99, 7.68, 5.54], [2.91, 4.49, 10.55], [11.26, 0.86, 8.72], [0.45, 9.61, 6.46], [10.64, 10.81, 8.95], [5.57, 12.2, 2.86], [13.23, 1.44, 11.66], [12.98, 6.35, 7.9], [6.15, 10.09, 0.38], [4.14, 12.22, 12.86], [1.02, 5.31, 2.29], [3.28, 13.4, 6.8], [2.02, 1.66, 9.48], [4.97, 0.17, 9.99], [7.4, 0.12, 12.65], [1.25, 7.04, 12.5], [11.34, 2.0, 5.62], [11.93, 7.07, 0.48], [9.46, 5.38, 11.74], [2.61, 7.29, 8.98], [6.22, 5.44, 10.13], [4.33, 6.23, 3.78], [10.07, 2.18, 12.1], [0.4, 9.54, 10.05], [8.96, 11.9, 1.39], [12.65, 7.42, 3.92], [10.41, 4.14, 8.43], [6.02, 1.11, 4.85], [11.97, 13.38, 3.06], [5.03, 2.91, 7.76], [13.0, 4.72, 10.74], [10.65, 8.29, 6.6], [3.1, 3.37, 4.78], [7.31, 11.0, 10.68], [9.84, 5.11, 5.25], [5.26, 2.74, 12.26], [3.89, 5.2, 0.46], [0.76, 12.55, 0.62], [7.86, 2.33, 9.82], [8.15, 13.11, 7.95], [0.37, 12.58, 8.33], [4.64, 8.2, 11.65], [9.03, 8.56, 0.09], [11.11, 7.96, 10.66], [3.73, 10.62, 9.12], [6.86, 6.21, 13.51]]}}, "density": {"method": "The volume that VASP's r²SCAN gave after the learned potential's quench.", "known_error": "Against 31 measured amorphous metals it was 3% high on average, and its root-mean-square error in a change was 9%.", "g_per_cm3": 8.89}, "resistivity": {"method": "Calculated by the Kubo–Greenwood formula, in r²SCAN without spin, by our plane-wave PAW DFT code, at 500 eV on a shifted 3×3×3 mesh. The formula's delta function is broadened to a half-width of 0.1 eV at 1/e of its height. The conductivity is averaged over the axes. The structure is VASP's relaxed one, with no thermal motion, so the temperature enters only by the Fermi function. Spin–orbit coupling, localisation beyond the cell, and a real sample's impurities, voids and surfaces are left out.", "known_error": "It narrowly missed our bar on 93 measured amorphous metals with under 40% of Mn, Fe and Co. It was about 10% low on average, and the root-mean-square error of the logarithm was 26% (32% among films), against 53% for one constant. By a split made afterwards, the 71 that are based on transition metals give 21% against 28%, with 83% of clearly different pairs in the right order, where our bar is 85%. All ten that measure over 300 µΩ cm came out at 0.4 to 0.7 of that. Only one of the 93 held nitrogen, and none was a boride or phosphide of an early transition metal.", "at_300_k_microohm_cm": 196.0, "at_other_broadenings_microohm_cm": {"0.05 eV": 187.0, "0.2 eV": 192.0, "0.4 eV": 183.0}, "notes_on_the_results": {"cautions": ["Among the checked alloys that were calculated at 100 to 200 µΩ cm, one constant did as well as this method (22%), so a small difference from another such alloy may not be real."]}}, "density_of_states": {"method": "Our sums over the same levels, in r²SCAN without spin, by our plane-wave PAW DFT code, each broadened by exp(−x²/s²) with s = 0.15 eV, and counting both spins.", "known_error": "It wasn't checked against measurements. A measured Sommerfeld coefficient is larger than the bare one, by the electrons' coupling to vibrations and spins.", "at_the_fermi_level_per_ev_and_atom": 1.1}, "run_times": ["r²SCAN ground state and Kubo–Greenwood sums in our DFT code (100 atoms): 524 s on 16 vCPUs (AMD EPYC)."]}